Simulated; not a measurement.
{"defect": "a vacancy of Al", "place": "0.7 Å into the In₀.₅Al₀.₅As from interface 1, the (001) interface of In₀.₅Ga₀.₅As under In₀.₅Al₀.₅As", "stack": "In₀.₅Al₀.₅As on In₀.₅Ga₀.₅As(001)", "series": ["the Al vacancy in a stack of In₀.₅Al₀.₅As on In₀.₅Ga₀.₅As(001), by its depth at interface 1, the (001) interface of In₀.₅Ga₀.₅As under In₀.₅Al₀.₅As"], "model": "The clean cell has 192 atoms and is 11.8 × 11.8 Å in the plane. It repeats 19 Å of In₀.₅Ga₀.₅As and 16 Å of In₀.₅Al₀.₅As, with no vacuum. The cell is a coherent (001) superlattice of 19 Å of In₀.₅Ga₀.₅As and 16 Å of In₀.₅Al₀.₅As, with InP's r²SCAN lattice constant in the plane (a = 5.907 Å). The In₀.₅Ga₀.₅As is stretched by 0.3%. The In₀.₅Al₀.₅As is stretched by 0.3%. An alloy is ordered, so that each site's four neighbours have their sublattice's mean composition, and its band edges differ somewhat from a random one's. It was built from the ideal lattices, and r²SCAN relaxed its atoms and its period.", "method": "Plane-wave PAW DFT in our DFT code, with waves that fade out about a cutoff of 510 eV and end at 561, the one k-point (¼, ¼, ¼) and 0.01 eV of Gaussian smearing. The meta-GGA r²SCAN and the screened hybrid HSE06 each relaxed all the atoms, at a fixed lattice. The learned potential PET-MAD, which knows no charge, relaxed 66 starts near this site and proposed 32 forms. Rough neutral single points, and then the relaxed states' orbitals, suggested which charges could be stable with the Fermi level between about -0.2 and 1.2 eV on HSE06's scale below. No charge past ±4 was tried, nor past ±2 in a cell that differs from the clean one only by an O atom or an added H. r²SCAN relaxed the likeliest forms, and some that were built by rule, with the charge +3, +2, +1, 0, −1, −2 or −3. In each charge that it held, it also relaxed any new form among the lowest two that another learned potential found from those forms and 32 or more distortions. That search had two rounds, whose starts and forms are counted together, repeats included. The second had more and other distortions, and handed up to twice as many forms to r²SCAN. HSE06 relaxed the lowest of them and further starts, with the charge +3, +2, +1, 0, −1, −2 or −3. Each charge's lowest state was then solved again, in every functional, with a free spin and a search for lower electronic states. A charge counts only if it stays at the defect. Its periodic images are removed by this study's own solution of Komsa and Pasquarello's model, with a Gaussian charge and a fitted dipole between layers of calculated permittivity, lined up at the far atoms. As a check, HSE06 relaxed each state again in a cell of twice the area, without that search. A layer's band edges are calculated apart, in the same functional on a k-mesh, and lined up by the potential at its inner atoms. They are the bulk material's, and lack a thin layer's confinement, though a monolayer's are those of the lone sheet. A crystal's have r²SCAN's shift from spin–orbit coupling, which nothing else has, and a glass's lie in the tails of its bands. No energy has vibrations or temperature.", "known_errors": "Against 10 measured levels of dangling bonds at Si and SiC under SiO₂, HSE06 was 0.58 eV off on average (28% of the gap). That failed our check, as it did no better between like cases than predicting no change. On Si its +1/0 levels were on average 0.31 eV too low (28%), and its 0/−1 levels 0.13 eV too high (12%). On SiC those of a C adatom over a second-layer C, which may not be the measured centre, were 2.01 eV too high (62%). Against 46 measured levels of main-group defects in bulk crystals, placed in the middle of such stacks' channels, HSE06 gave a value for 43, and was 0.13 eV off on average (7% of the gap). That missed our marks, but beat predicting no change between like cases. Against 24 measured levels of transition metals placed likewise, HSE06 was 0.18 eV off on average (13% of the gap). That passed our check. Against 7 measured valence offsets of heterojunctions, HSE06 was 0.12 eV off on average (23% of their size). That missed our marks, but beat predicting no change between like cases. HSE06's isotropic hyperfine couplings were a median of 22% from 9 measured ones. That missed our marks, but beat predicting no change between like cases. This stack's HSE06 barrier for holes from In₀.₅Ga₀.₅As into In₀.₅Al₀.₅As, as a mean over its interfaces, is 0.00 eV (1%) over the median of 2 laboratories' measurements. A 4×4 k-mesh moved r²SCAN's formation energies of seven defects by up to 0.03 eV (about 1%) in a stack on Si that is 12 Å wide, and a Si vacancy's by 0.18 eV (about 5%) in one of 11 Å. The search for forms had one round unless the method says two, and it can miss a lower one, above all in a glass. After one round, a harder search put some charge over 0.1 eV lower in r²SCAN in 18 of 70 random defects, by 0.55 eV on average (19% of those formation energies) and up to 1.3. After two, a third round did so in 8 of 50 others, by 0.47 eV on average (23% of those formation energies) and up to 1.0. A state with fewer than two unpaired electrons had our DFT code's light search for lower electronic states, and its standard one lowered none of 180 such states. In 139 defects, VASP's r²SCAN levels on the same structures differed by 0.02 eV on average (0.8% of the first layer's HSE06 gap).", "notes": ["In HSE06's charge +3, +2, +1 and 0 a neighbouring As has moved into the vacant site and left its own, which makes another defect. So a level between such a charge and another joins two different defects.", "HSE06's charge −1 has opposed spins, and is a broken-symmetry state.", "At a level outside the gap of In₀.₅Ga₀.₅As, one of the two charges would in time give its carrier to those bands. It stays at the defect here, since this thin cell's gap is wider or its own atoms hold it.", "In r²SCAN charge −1 has another spin than in HSE06."], "conventions": "Edges, levels and orbitals count from each functional's own valence edge of In₀.₅Ga₀.₅As, where that layer comes nearest to the defect. A formation energy has the Fermi level there, and exchanges atoms with fcc Al. A solid element has its r²SCAN structure, a dense k-mesh, and no spin unless it's Cr, Mn, Fe, Co or Ni. A hybrid's energy for a metal is a doubtful zero, as the program often warned there of an unstable state, and its search lowered Co and Ni by 0.1 to 0.3 eV an atom. Atoms keep their numbers in the clean stack. The near atoms' places count from the defect's centre, with z across the layers. Each is at its periodic image nearest that, so a bond may cross the cell's edge. An IAO charge is an atom's charge in our DFT code's intrinsic atomic orbitals. A distortion includes any shift of whole layers against each other, which so small a cell can exaggerate.", "the_site_in_the_clean_stack_in_HSE06": {"atoms": [{"atom": "Al109", "bonds_angstrom": ["As 2.482", "As 2.482", "As 2.482", "As 2.482"], "bond_angles_degrees": [106.9, 107.1, 107.1, 108.5, 113.7, 113.7], "iao_charge": 0.33}], "distances_between_its_neighbours_angstrom": [3.99, 3.99, 3.99, 4.03, 4.16, 4.16]}, "band_edges_eV": {"HSE06": {"In₀.₅Ga₀.₅As": {"valence": 0.0, "conduction": 0.51}, "In₀.₅Al₀.₅As": {"valence": -0.22, "conduction": 1.11}}, "HISS": {"In₀.₅Ga₀.₅As": {"valence": 0.0, "conduction": 0.83}, "In₀.₅Al₀.₅As": {"valence": -0.24, "conduction": 1.47}}, "TASK": {"In₀.₅Ga₀.₅As": {"valence": 0.0, "conduction": 0.82}, "In₀.₅Al₀.₅As": {"valence": -0.26, "conduction": 1.62}}, "r²SCAN": {"In₀.₅Ga₀.₅As": {"valence": 0.0, "conduction": 0.19}, "In₀.₅Al₀.₅As": {"valence": -0.22, "conduction": 0.85}}, "G₀W₀ from HSE06, in the bulk crystal, on HSE06's scale, with no like correction to the defect's levels": {"known_error": "G₀W₀'s edges aren't shown to be better than the hybrids'. It has no vertex terms or vibrations, its gap of Si is 1.41 eV, or 26% over the 1.12 measured at room temperature, and a start from r²SCAN made seven crystals' gaps 6 to 15% narrower.", "In₀.₅Ga₀.₅As": {"valence": -0.54, "conduction": 0.13}, "In₀.₅Al₀.₅As": {"valence": -0.81, "conduction": 0.78}}}, "lowest held charges as the Fermi level rises through the gap of In₀.₅Ga₀.₅As": {"HSE06": ["+1"], "HISS": ["+3", "+1", "−2", "−3"], "TASK": ["+1", "−2", "−3"], "r²SCAN": ["+1"]}, "charge_transition_levels": [{"charges": "+3/+2", "eV": {"HSE06": 0.12, "HISS": 0.32, "TASK": -0.08}, "against In₀.₅Ga₀.₅As": {"in the gap": ["HSE06", "HISS"], "under the valence edge": ["TASK"]}, "in_HSE06": {"both_charges_can_be_the_lowest": false, "mass_weighted_distortion_angstrom_root_u": 11.4, "from the edges of In₀.₅Ga₀.₅As, eV": {"over_valence": 0.12, "under_conduction": 0.39}, "from the edges of In₀.₅Al₀.₅As, eV": {"over_valence": 0.34, "under_conduction": 0.99}, "at the fixed atoms of charge +3": {"vertical_level_eV": 0.66, "relaxation_energy_eV": 0.54}, "eV in a cell of twice the area": 0.07}}, {"charges": "+3/+1", "eV": {"HSE06": -0.13, "HISS": 0.04, "TASK": -0.31, "r²SCAN": -0.35}, "against In₀.₅Ga₀.₅As": {"under the valence edge": ["HSE06", "TASK", "r²SCAN"], "in the gap": ["HISS"]}, "in_HSE06": {"both_charges_can_be_the_lowest": true, "mass_weighted_distortion_angstrom_root_u": 17.4, "note": "The two charges differ in their bonds, so the distortion and any relaxation energy include that rebonding, which may have a barrier.", "from the edges of In₀.₅Ga₀.₅As, eV": {"over_valence": -0.13, "under_conduction": 0.65}, "from the edges of In₀.₅Al₀.₅As, eV": {"over_valence": 0.09, "under_conduction": 1.24}, "eV in a cell of twice the area": -0.19}}, {"charges": "+2/+1", "eV": {"HSE06": -0.39, "HISS": -0.24, "TASK": -0.54}, "against In₀.₅Ga₀.₅As": {"under the valence edge": ["HSE06", "HISS", "TASK"]}, "in_HSE06": {"both_charges_can_be_the_lowest": false, "that without the shift of the whole In₀.₅Ga₀.₅As against the rest": 5.6, "note": "The two charges differ in their bonds, so the distortion and any relaxation energy include that rebonding, which may have a barrier.", "from the edges of In₀.₅Ga₀.₅As, eV": {"over_valence": -0.39, "under_conduction": 0.9}, "from the edges of In₀.₅Al₀.₅As, eV": {"over_valence": -0.16, "under_conduction": 1.5}, "at the fixed atoms of charge +2": {"vertical_level_eV": 0.12, "relaxation_energy_eV": 0.51}, "eV in a cell of twice the area": -0.44}}, {"charges": "+1/0", "eV": {"HSE06": 0.77, "HISS": 0.98, "TASK": 0.69, "r²SCAN": 0.5}, "against In₀.₅Ga₀.₅As": {"over the conduction edge": ["HSE06", "HISS", "r²SCAN"], "in the gap": ["TASK"]}, "in_HSE06": {"both_charges_can_be_the_lowest": false, "from the edges of In₀.₅Ga₀.₅As, eV": {"over_valence": 0.77, "under_conduction": -0.25}, "from the edges of In₀.₅Al₀.₅As, eV": {"over_valence": 0.99, "under_conduction": 0.35}, "at the fixed atoms of charge 0": {"vertical_level_eV": 0.37, "relaxation_energy_eV": 0.4}, "eV in a cell of twice the area": 0.84}}, {"charges": "+1/−2", "eV": {"HSE06": 0.52, "HISS": 0.66, "TASK": 0.36, "r²SCAN": 0.26}, "against In₀.₅Ga₀.₅As": {"over the conduction edge": ["HSE06", "r²SCAN"], "in the gap": ["HISS", "TASK"]}, "in_HSE06": {"both_charges_can_be_the_lowest": true, "mass_weighted_distortion_angstrom_root_u": 27.3, "note": "The two charges differ in their bonds, so the distortion and any relaxation energy include that rebonding, which may have a barrier.", "from the edges of In₀.₅Ga₀.₅As, eV": {"over_valence": 0.52, "under_conduction": -0.01}, "from the edges of In₀.₅Al₀.₅As, eV": {"over_valence": 0.74, "under_conduction": 0.59}, "eV in a cell of twice the area": 0.57}}, {"charges": "0/−1", "eV": {"HSE06": 0.58, "HISS": 0.58, "TASK": 0.23, "r²SCAN": 0.22}, "against In₀.₅Ga₀.₅As": {"over the conduction edge": ["HSE06", "r²SCAN"], "in the gap": ["HISS", "TASK"]}, "in_HSE06": {"both_charges_can_be_the_lowest": false, "mass_weighted_distortion_angstrom_root_u": 26.3, "note": "The two charges differ in their bonds, so the distortion and any relaxation energy include that rebonding, which may have a barrier.", "from the edges of In₀.₅Ga₀.₅As, eV": {"over_valence": 0.58, "under_conduction": -0.07}, "from the edges of In₀.₅Al₀.₅As, eV": {"over_valence": 0.8, "under_conduction": 0.53}, "at the fixed atoms of charge 0": {"vertical_level_eV": 1.03, "relaxation_energy_eV": 0.45}, "eV in a cell of twice the area": 0.68}}, {"charges": "−1/−2", "eV": {"HSE06": 0.22, "HISS": 0.41, "TASK": 0.16, "r²SCAN": 0.05}, "against In₀.₅Ga₀.₅As": {"in the gap": ["HSE06", "HISS", "TASK", "r²SCAN"]}, "in_HSE06": {"both_charges_can_be_the_lowest": false, "from the edges of In₀.₅Ga₀.₅As, eV": {"over_valence": 0.22, "under_conduction": 0.29}, "from the edges of In₀.₅Al₀.₅As, eV": {"over_valence": 0.44, "under_conduction": 0.89}, "at the fixed atoms of charge −1": {"vertical_level_eV": 0.4, "relaxation_energy_eV": 0.18}, "at the fixed atoms of charge −2": {"vertical_level_eV": 0.07, "relaxation_energy_eV": 0.15}, "eV in a cell of twice the area": 0.21}}, {"charges": "−2/−3", "eV": {"HSE06": 0.57, "HISS": 0.78, "TASK": 0.54, "r²SCAN": 0.39}, "against In₀.₅Ga₀.₅As": {"over the conduction edge": ["HSE06", "r²SCAN"], "in the gap": ["HISS", "TASK"]}, "in_HSE06": {"both_charges_can_be_the_lowest": true, "mass_weighted_distortion_angstrom_root_u": 4.4, "from the edges of In₀.₅Ga₀.₅As, eV": {"over_valence": 0.57, "under_conduction": -0.05}, "from the edges of In₀.₅Al₀.₅As, eV": {"over_valence": 0.79, "under_conduction": 0.55}, "at the fixed atoms of charge −2": {"vertical_level_eV": 0.86, "relaxation_energy_eV": 0.3}, "at the fixed atoms of charge −3": {"vertical_level_eV": 0.41, "relaxation_energy_eV": 0.15}, "eV in a cell of twice the area": 0.47}}], "U = E(q+1) + E(q−1) − 2E(q), in eV, by q": {"+2": {"HSE06": -0.51, "HISS": -0.57, "TASK": -0.46}, "+1": {"HSE06": 1.15, "HISS": 1.22, "TASK": 1.23}, "0": {"HSE06": -0.18, "HISS": -0.4, "TASK": -0.46, "r²SCAN": -0.28}, "−1": {"HSE06": -0.36, "HISS": -0.17, "TASK": -0.07, "r²SCAN": -0.17}, "−2": {"HSE06": 0.34, "HISS": 0.37, "TASK": 0.38, "r²SCAN": 0.34}}, "charge_states": [{"charge": "+3", "formation_energy_eV": {"HSE06": 3.49, "HISS": 3.54, "r²SCAN": 4.13}, "in_HSE06": {"net_spin_moment_mu_B": 0, "atoms": [{"atom": "As113", "bonds_angstrom": {"As97": 2.468, "Al125": 2.509, "In105": 2.647, "In121": 2.664}, "bond_angles_degrees": [103.9, 106.2, 106.7, 109.5, 110.1, 119.4], "iao_charge": -0.14, "iao_charge_in_the_clean_stack": -0.29}, {"atom": "As117", "bonds_angstrom": {"As97": 2.497, "Al126": 2.53, "In108": 2.656, "In123": 2.666}, "bond_angles_degrees": [105.5, 106.4, 108.5, 109.9, 110.3, 115.7], "iao_charge": -0.15, "iao_charge_in_the_clean_stack": -0.29}, {"atom": "As101", "bonds_angstrom": {"As97": 2.497, "Ga93": 2.527, "In107": 2.651, "In91": 2.658}, "bond_angles_degrees": [106.2, 107.2, 109.1, 109.6, 109.9, 114.5], "iao_charge": -0.09, "iao_charge_in_the_clean_stack": -0.23}, {"atom": "As97", "bonds_angstrom": {"As113": 2.468, "As101": 2.497, "As117": 2.497}, "bond_angles_degrees": [103.1, 104.0, 105.6], "iao_charge": 0.11, "iao_charge_in_the_clean_stack": -0.23}, {"atom": "In89", "bonds_angstrom": {"As81": 2.563, "As87": 2.564, "As103": 2.566}, "bond_angles_degrees": [115.1, 118.6, 119.1], "iao_charge": 0.37, "iao_charge_in_the_clean_stack": 0.24}, {"atom": "Ga94", "bonds_angstrom": {"As82": 2.404, "As85": 2.41, "As102": 2.418}, "bond_angles_degrees": [117.7, 118.6, 120.4], "iao_charge": 0.25, "iao_charge_in_the_clean_stack": 0.11}, {"atom": "In106", "bonds_angstrom": {"As119": 2.563, "As114": 2.566, "As104": 2.573}, "bond_angles_degrees": [115.0, 118.7, 120.1], "iao_charge": 0.37, "iao_charge_in_the_clean_stack": 0.25}], "distances_across_the_defect_angstrom": {"As113–As97": 2.47, "As101–As97": 2.5, "As117–As97": 2.5, "As113–As117": 3.89, "As113–As101": 3.91, "As117–As101": 3.98}, "new_bonds_angstrom": {"As97–As101": 2.5, "As97–As113": 2.47, "As97–As117": 2.5}, "broken_bonds_angstrom": {"In89–As97": 4.43, "Ga94–As97": 4.68, "As97–In106": 4.45}, "largest_move_of_a_host_atom_angstrom": {"within 5 Å": 2.38, "beyond": 0.16}, "localised_orbitals": [{"eV": 0.63, "spin": "both", "filling": 0.0, "share_on_the_near_atoms": 0.63, "largest_shares": {"In89": 0.15, "In106": 0.14, "Ga94": 0.08, "As97": 0.08}}], "included_correction_for_periodic_images_eV": 0.22, "near_atoms_angstrom": {"As97": [-0.15, 0.02, -0.01], "As101": [1.36, -1.47, -1.33], "As117": [1.35, 1.33, 1.49], "As113": [-1.29, -1.52, 1.55], "In91": [2.93, 0.03, -2.86], "Ga93": [-0.01, -2.93, -2.88], "In108": [2.94, 2.9, 0.04], "Al126": [-0.01, 2.87, 2.97], "In105": [-2.94, -2.97, 0.07], "In121": [-2.91, -0.03, 3.04], "In107": [2.97, -2.99, 0.13], "In123": [2.99, -0.1, 3.04], "Al125": [0.08, -3.04, 3.01], "In89": [-3.25, -0.24, -3.16], "In106": [-3.25, 3.19, 0.3], "Ga94": [0.29, 3.32, -3.29], "As81": [-1.32, -1.42, -4.36], "As114": [-1.3, 4.39, 1.47], "As85": [1.36, 1.47, -4.4], "As102": [1.37, 4.43, -1.43], "As119": [-4.57, 1.38, 1.54], "As103": [-4.58, -1.53, -1.38], "As82": [-1.41, 4.54, -4.47], "As87": [-4.58, 1.55, -4.42], "As104": [-4.57, 4.46, -1.5]}}, "change of HSE06's formation energy in a cell of twice the area, eV": 0.04}, {"charge": "+2", "formation_energy_eV": {"HSE06": 3.61, "HISS": 3.86}, "in_HSE06": {"net_spin_moment_mu_B": 1, "atoms": [{"atom": "As113", "bonds_angstrom": {"As97": 2.472, "Al125": 2.504, "In105": 2.655, "In121": 2.664}, "bond_angles_degrees": [103.2, 106.1, 106.3, 110.2, 111.3, 118.6], "iao_charge": -0.15, "iao_charge_in_the_clean_stack": -0.29}, {"atom": "As117", "bonds_angstrom": {"As97": 2.499, "Al126": 2.523, "In123": 2.66, "In108": 2.66}, "bond_angles_degrees": [105.9, 106.6, 109.2, 109.9, 110.2, 114.8], "iao_charge": -0.15, "iao_charge_in_the_clean_stack": -0.29}, {"atom": "As101", "bonds_angstrom": {"As97": 2.495, "Ga93": 2.523, "In107": 2.655, "In91": 2.66}, "bond_angles_degrees": [106.7, 107.9, 108.5, 108.6, 110.7, 114.3], "iao_charge": -0.09, "iao_charge_in_the_clean_stack": -0.23}, {"atom": "As97", "bonds_angstrom": {"As113": 2.472, "As101": 2.495, "As117": 2.499}, "bond_angles_degrees": [104.2, 104.6, 105.9], "iao_charge": 0.14, "iao_charge_in_the_clean_stack": -0.23}, {"atom": "In89", "bonds_angstrom": {"As103": 2.628, "As87": 2.63, "As81": 2.673}, "bond_angles_degrees": [105.3, 106.1, 106.7], "iao_charge": 0.19, "iao_charge_in_the_clean_stack": 0.24}, {"atom": "Ga94", "bonds_angstrom": {"As82": 2.407, "As85": 2.411, "As102": 2.418}, "bond_angles_degrees": [117.8, 118.7, 119.4], "iao_charge": 0.24, "iao_charge_in_the_clean_stack": 0.11}, {"atom": "In106", "bonds_angstrom": {"As119": 2.614, "As104": 2.622, "As114": 2.663}, "bond_angles_degrees": [107.4, 108.2, 108.7], "iao_charge": 0.22, "iao_charge_in_the_clean_stack": 0.25}], "distances_across_the_defect_angstrom": {"As113–As97": 2.47, "As101–As97": 2.49, "As117–As97": 2.5, "As113–As117": 3.92, "As113–As101": 3.93, "As117–As101": 3.99}, "new_bonds_angstrom": {"As97–As101": 2.49, "As97–As113": 2.47, "As97–As117": 2.5}, "broken_bonds_angstrom": {"In89–As97": 3.95, "Ga94–As97": 4.69, "As97–In106": 4.03}, "largest_move_of_a_host_atom_angstrom": {"within 5 Å": 2.41, "beyond": 0.16}, "hirshfeld_spins": {"In89": 0.23, "In106": 0.2, "As87": 0.06, "As104": 0.06}, "hyperfine_couplings_MHz": [{"atom": "In89", "isotope": "In-115", "isotropic": 739.9, "principal_values": [662.5, 670.5, 886.6]}, {"atom": "In106", "isotope": "In-115", "isotropic": 454.1, "principal_values": [386.9, 393.5, 581.9]}, {"atom": "As97", "isotope": "As-75", "isotropic": 470.8, "principal_values": [464.7, 468.1, 479.7]}, {"atom": "As87", "isotope": "As-75", "isotropic": 19.8, "principal_values": [-5.0, -3.2, 67.4]}], "localised_orbitals": [{"eV": 0.09, "spin": "down", "filling": 0.0, "share_on_the_near_atoms": 0.55, "largest_shares": {"In89": 0.2, "In106": 0.17, "As87": 0.05, "As104": 0.05}}, {"eV": 1.19, "spin": "up", "filling": 0.0, "share_on_the_near_atoms": 0.49, "largest_shares": {"As97": 0.13, "As101": 0.07, "As117": 0.04, "Ga93": 0.04}}, {"eV": 1.23, "spin": "down", "filling": 0.0, "share_on_the_near_atoms": 0.5, "largest_shares": {"As97": 0.13, "As101": 0.07, "As117": 0.05, "Ga93": 0.05}}], "included_correction_for_periodic_images_eV": 0.1, "near_atoms_angstrom": {"As97": [-0.13, -0.01, 0.0], "As117": [1.37, 1.33, 1.49], "As101": [1.38, -1.49, -1.34], "As113": [-1.3, -1.55, 1.54], "In89": [-2.99, 0.22, -2.7], "Ga93": [-0.05, -2.88, -2.89], "Al126": [-0.03, 2.87, 2.91], "In91": [2.95, 0.05, -2.84], "In106": [-3.03, 2.78, -0.13], "In108": [2.95, 2.88, 0.02], "In105": [-2.96, -2.97, 0.04], "In121": [-2.94, -0.04, 3.0], "In107": [2.98, -3.02, 0.12], "In123": [2.99, -0.12, 3.02], "Al125": [0.07, -3.06, 2.99], "As81": [-1.4, -1.29, -4.23], "Ga94": [0.27, 3.32, -3.27], "As114": [-1.37, 4.26, 1.34], "As85": [1.36, 1.48, -4.38], "As102": [1.39, 4.43, -1.43], "As103": [-4.53, -1.47, -1.41], "As119": [-4.54, 1.39, 1.48], "As87": [-4.55, 1.54, -4.36], "As104": [-4.55, 4.42, -1.49], "As82": [-1.41, 4.56, -4.47]}}, "change of HSE06's formation energy in a cell of twice the area, eV": -0.01}, {"charge": "+1", "formation_energy_eV": {"HSE06": 3.23, "HISS": 3.62, "r²SCAN": 3.43}, "in_HSE06": {"net_spin_moment_mu_B": 0, "atoms": [{"atom": "As113", "bonds_angstrom": {"As97": 2.477, "Al125": 2.493, "In105": 2.664, "In121": 2.665}, "bond_angles_degrees": [102.3, 105.6, 106.2, 110.9, 112.7, 117.8], "iao_charge": -0.16, "iao_charge_in_the_clean_stack": -0.29}, {"atom": "As117", "bonds_angstrom": {"As97": 2.496, "Al126": 2.518, "In123": 2.644, "In108": 2.662}, "bond_angles_degrees": [106.4, 106.5, 108.0, 109.4, 112.0, 114.2], "iao_charge": -0.16, "iao_charge_in_the_clean_stack": -0.29}, {"atom": "As101", "bonds_angstrom": {"As97": 2.49, "Ga93": 2.524, "In107": 2.645, "In91": 2.659}, "bond_angles_degrees": [107.0, 107.8, 107.9, 108.1, 111.7, 114.1], "iao_charge": -0.1, "iao_charge_in_the_clean_stack": -0.23}, {"atom": "As97", "bonds_angstrom": {"As113": 2.477, "As101": 2.49, "As117": 2.496}, "bond_angles_degrees": [104.8, 105.1, 106.6], "iao_charge": 0.13, "iao_charge_in_the_clean_stack": -0.23}, {"atom": "In89", "bonds_angstrom": {"As87": 2.671, "As103": 2.682, "As81": 2.75, "In106": 2.987}, "bond_angles_degrees": [97.2, 99.5, 100.1, 101.7, 102.1, 148.2], "iao_charge": 0.12, "iao_charge_in_the_clean_stack": 0.24}, {"atom": "Ga94", "bonds_angstrom": {"As82": 2.41, "As85": 2.414, "As102": 2.42}, "bond_angles_degrees": [118.0, 118.5, 119.0], "iao_charge": 0.24, "iao_charge_in_the_clean_stack": 0.11}, {"atom": "In106", "bonds_angstrom": {"As104": 2.665, "As119": 2.672, "As114": 2.751, "In89": 2.987}, "bond_angles_degrees": [99.2, 99.6, 100.9, 101.3, 101.9, 146.9], "iao_charge": 0.14, "iao_charge_in_the_clean_stack": 0.25}], "distances_across_the_defect_angstrom": {"As113–As97": 2.48, "As101–As97": 2.49, "As117–As97": 2.5, "As113–As101": 3.94, "As113–As117": 3.95, "As117–As101": 4.0}, "new_bonds_angstrom": {"In89–In106": 2.99, "As97–As101": 2.49, "As97–As113": 2.48, "As97–As117": 2.5}, "broken_bonds_angstrom": {"In89–As97": 3.82, "Ga94–As97": 4.7, "As97–In106": 3.85}, "largest_move_of_a_host_atom_angstrom": {"within 5 Å": 2.46, "beyond": 0.23}, "localised_orbitals": [{"eV": 1.36, "spin": "both", "filling": 0.0, "share_on_the_near_atoms": 0.46, "largest_shares": {"As97": 0.12, "As101": 0.07, "As117": 0.05, "Ga93": 0.04}}], "included_correction_for_periodic_images_eV": 0.03, "near_atoms_angstrom": {"As97": [-0.09, -0.03, 0.02], "As117": [1.41, 1.32, 1.5], "As101": [1.4, -1.5, -1.33], "As113": [-1.29, -1.57, 1.54], "In89": [-2.89, 0.45, -2.52], "In106": [-2.9, 2.56, -0.41], "Al126": [-0.04, 2.86, 2.86], "Ga93": [-0.07, -2.86, -2.88], "In91": [2.95, 0.05, -2.83], "In108": [2.97, 2.87, 0.0], "In121": [-2.95, -0.03, 2.95], "In105": [-2.97, -2.96, 0.01], "In123": [3.02, -0.13, 3.02], "In107": [2.99, -3.04, 0.11], "Al125": [0.07, -3.08, 2.98], "As81": [-1.44, -1.22, -4.15], "As114": [-1.41, 4.17, 1.25], "Ga94": [0.26, 3.32, -3.26], "As85": [1.36, 1.48, -4.37], "As102": [1.4, 4.43, -1.44], "As119": [-4.49, 1.43, 1.42], "As103": [-4.49, -1.42, -1.46], "As87": [-4.55, 1.5, -4.34], "As104": [-4.53, 4.39, -1.46], "As82": [-1.43, 4.56, -4.46]}}, "change of HSE06's formation energy in a cell of twice the area, eV": -0.06, "higher_forms_without_the_electronic_search": {"r²SCAN": [{"eV_higher": 1.19, "net_spin_moment_mu_B": 0}]}}, {"charge": "0", "formation_energy_eV": {"HSE06": 3.99, "HISS": 4.6, "r²SCAN": 3.93}, "in_HSE06": {"net_spin_moment_mu_B": 1, "atoms": [{"atom": "As113", "bonds_angstrom": {"As97": 2.481, "Al125": 2.49, "In121": 2.661, "In105": 2.67}, "bond_angles_degrees": [102.3, 105.0, 105.9, 111.2, 113.2, 117.8], "iao_charge": -0.17, "iao_charge_in_the_clean_stack": -0.29}, {"atom": "As117", "bonds_angstrom": {"As97": 2.499, "Al126": 2.514, "In123": 2.638, "In108": 2.674}, "bond_angles_degrees": [105.9, 107.4, 107.9, 109.3, 112.0, 114.0], "iao_charge": -0.16, "iao_charge_in_the_clean_stack": -0.29}, {"atom": "As101", "bonds_angstrom": {"As97": 2.489, "Ga93": 2.528, "In107": 2.646, "In91": 2.667}, "bond_angles_degrees": [107.4, 107.6, 107.9, 107.9, 111.3, 114.5], "iao_charge": -0.1, "iao_charge_in_the_clean_stack": -0.23}, {"atom": "As97", "bonds_angstrom": {"As113": 2.481, "As101": 2.489, "As117": 2.499}, "bond_angles_degrees": [104.7, 105.3, 106.4], "iao_charge": 0.14, "iao_charge_in_the_clean_stack": -0.23}, {"atom": "Ga94", "bonds_angstrom": {"As82": 2.488, "As102": 2.499, "As85": 2.521}, "bond_angles_degrees": [107.3, 107.5, 108.3], "iao_charge": 0.01, "iao_charge_in_the_clean_stack": 0.11}, {"atom": "In89", "bonds_angstrom": {"As87": 2.672, "As103": 2.684, "As81": 2.734, "In106": 2.965}, "bond_angles_degrees": [98.0, 100.4, 100.5, 100.8, 103.8, 146.1], "iao_charge": 0.13, "iao_charge_in_the_clean_stack": 0.24}, {"atom": "In106", "bonds_angstrom": {"As104": 2.674, "As119": 2.728, "As114": 2.765, "In89": 2.965}, "bond_angles_degrees": [96.2, 97.8, 99.1, 99.5, 103.0, 150.7], "iao_charge": 0.15, "iao_charge_in_the_clean_stack": 0.25}], "distances_across_the_defect_angstrom": {"As113–As97": 2.48, "As101–As97": 2.49, "As117–As97": 2.5, "As113–As101": 3.94, "As113–As117": 3.96, "As117–As101": 3.99}, "new_bonds_angstrom": {"In89–In106": 2.97, "As97–As101": 2.49, "As97–As113": 2.48, "As97–As117": 2.5}, "broken_bonds_angstrom": {"In89–As97": 3.82, "Ga94–As97": 4.2, "As97–In106": 3.8}, "largest_move_of_a_host_atom_angstrom": {"within 5 Å": 2.45, "beyond": 0.25}, "hirshfeld_spins": {"Ga94": 0.33, "In89": 0.07, "As82": 0.06, "As102": 0.06}, "hyperfine_couplings_MHz": [{"atom": "Ga94", "isotope": "Ga-69", "isotropic": 1941.6, "principal_values": [1879.2, 1880.0, 2065.6]}, {"atom": "In89", "isotope": "In-115", "isotropic": 828.0, "principal_values": [806.2, 818.1, 859.8]}, {"atom": "As102", "isotope": "As-75", "isotropic": 175.5, "principal_values": [159.4, 164.4, 202.7]}, {"atom": "As82", "isotope": "As-75", "isotropic": 135.2, "principal_values": [117.5, 121.6, 166.6]}], "localised_orbitals": [{"eV": 0.37, "spin": "up", "filling": 1.0, "share_on_the_near_atoms": 0.41, "largest_shares": {"Ga94": 0.25, "In89": 0.07, "As102": 0.06, "As85": 0.06}}, {"eV": 1.09, "spin": "down", "filling": 0.0, "share_on_the_near_atoms": 0.39, "largest_shares": {"Ga94": 0.22, "In89": 0.07, "As102": 0.05, "As82": 0.05}}, {"eV": 1.49, "spin": "up", "filling": 0.0, "share_on_the_near_atoms": 0.4, "largest_shares": {"As97": 0.1, "As101": 0.06, "In106": 0.04, "In89": 0.03}}, {"eV": 1.5, "spin": "down", "filling": 0.0, "share_on_the_near_atoms": 0.41, "largest_shares": {"As97": 0.11, "As101": 0.07, "As117": 0.04, "Ga93": 0.04}}], "included_correction_for_periodic_images_eV": -0.01, "near_atoms_angstrom": {"As97": [-0.08, -0.03, 0.01], "As117": [1.42, 1.32, 1.48], "As101": [1.4, -1.5, -1.34], "As113": [-1.29, -1.57, 1.53], "In106": [-2.8, 2.57, -0.51], "In89": [-2.89, 0.42, -2.55], "Al126": [-0.03, 2.86, 2.85], "Ga93": [-0.07, -2.88, -2.87], "In91": [2.92, 0.07, -2.87], "In121": [-2.95, -0.01, 2.91], "In108": [2.95, 2.91, -0.03], "Ga94": [-0.16, 3.02, -2.88], "In105": [-2.96, -2.96, -0.01], "In123": [3.02, -0.12, 2.99], "Al125": [0.07, -3.08, 2.97], "In107": [3.01, -3.04, 0.09], "As81": [-1.43, -1.24, -4.16], "As114": [-1.39, 4.18, 1.24], "As85": [1.29, 1.53, -4.31], "As102": [1.36, 4.41, -1.47], "As119": [-4.45, 1.47, 1.37], "As103": [-4.5, -1.43, -1.47], "As104": [-4.51, 4.39, -1.47], "As87": [-4.54, 1.51, -4.35], "As82": [-1.4, 4.53, -4.42]}}, "change of HSE06's formation energy in a cell of twice the area, eV": 0.01, "higher_forms_without_the_electronic_search": {"HSE06": [{"eV_higher": 0.69, "net_spin_moment_mu_B": 3}], "r²SCAN": [{"eV_higher": 0.25, "net_spin_moment_mu_B": 1, "new_bonds_angstrom": {"As97–As113": 2.49, "As101–As113": 2.51, "In105–In121": 3.01, "As113–As117": 2.51}, "broken_bonds_angstrom": {"In105–As113": 3.81, "As113–In121": 3.62, "As113–Al125": 4.2}}, {"eV_higher": 0.34, "net_spin_moment_mu_B": 1, "new_bonds_angstrom": {"In89–In106": 3.0, "As97–As113": 2.47, "As97–As117": 2.47}, "broken_bonds_angstrom": {"In89–As97": 3.76, "Ga94–As97": 4.64, "As97–In106": 3.27}}, {"eV_higher": 0.41, "net_spin_moment_mu_B": 1}, {"eV_higher": 0.43, "net_spin_moment_mu_B": 3}]}}, {"charge": "−1", "formation_energy_eV": {"HSE06": 4.57, "HISS": 5.18, "r²SCAN": 4.15}, "in_HSE06": {"net_spin_moment_mu_B": 0, "atoms": [{"atom": "As113", "bonds_angstrom": {"Al125": 2.457, "In105": 2.592, "In121": 2.62}, "bond_angles_degrees": [97.0, 101.1, 102.0], "iao_charge": -0.32, "iao_charge_in_the_clean_stack": -0.29}, {"atom": "As117", "bonds_angstrom": {"Al126": 2.457, "In108": 2.592, "In123": 2.622}, "bond_angles_degrees": [97.1, 101.4, 102.2], "iao_charge": -0.32, "iao_charge_in_the_clean_stack": -0.29}, {"atom": "As101", "bonds_angstrom": {"Ga93": 2.462, "In91": 2.62, "In107": 2.622}, "bond_angles_degrees": [105.4, 111.9, 112.3], "iao_charge": -0.09, "iao_charge_in_the_clean_stack": -0.23}, {"atom": "As97", "bonds_angstrom": {"Ga94": 2.463, "In106": 2.621, "In89": 2.621}, "bond_angles_degrees": [105.4, 111.7, 112.2], "iao_charge": -0.09, "iao_charge_in_the_clean_stack": -0.23}], "distances_across_the_defect_angstrom": {"As113–As117": 3.55, "As113–As101": 3.73, "As117–As97": 3.74, "As113–As97": 4.02, "As117–As101": 4.03, "As101–As97": 4.13}, "largest_move_of_a_host_atom_angstrom": {"within 5 Å": 0.3, "beyond": 0.05}, "hirshfeld_spins": {"As101": -0.5, "As97": 0.49}, "localised_orbitals": [{"eV": -0.24, "spin": "down", "filling": 1.0, "share_on_the_near_atoms": 0.39, "largest_shares": {"As113": 0.15, "As117": 0.05, "As101": 0.05, "As135": 0.03}}, {"eV": 0.52, "spin": "down", "filling": 0.0, "share_on_the_near_atoms": 0.67, "largest_shares": {"As97": 0.43}}, {"eV": 0.53, "spin": "up", "filling": 0.0, "share_on_the_near_atoms": 0.67, "largest_shares": {"As101": 0.43}}], "included_correction_for_periodic_images_eV": 0.03, "near_atoms_angstrom": {"As113": [-1.15, -1.35, 1.31], "As117": [1.15, 1.36, 1.31], "As101": [1.35, -1.56, -1.46], "As97": [-1.36, 1.56, -1.46], "In123": [2.83, 0.09, 2.86], "In121": [-2.83, -0.08, 2.86], "In91": [2.92, 0.02, -2.83], "In89": [-2.93, -0.02, -2.83], "Al125": [-0.08, -2.91, 2.88], "In105": [-2.88, -2.9, 0.16], "In108": [2.88, 2.91, 0.16], "Al126": [0.07, 2.92, 2.88], "In107": [2.94, -2.96, 0.08], "In106": [-2.95, 2.96, 0.08], "Ga94": [0.01, 3.0, -2.91], "Ga93": [-0.02, -3.0, -2.92], "As81": [-1.37, -1.48, -4.36]}}, "change of HSE06's formation energy in a cell of twice the area, eV": 0.1, "higher_forms_without_the_electronic_search": {"HSE06": [{"eV_higher": 0.18, "net_spin_moment_mu_B": 0}], "r²SCAN": [{"eV_higher": 0.06, "net_spin_moment_mu_B": 0}, {"eV_higher": 0.23, "net_spin_moment_mu_B": 0, "new_bonds_angstrom": {"In89–In106": 2.9, "Ga94–In106": 2.85, "As97–As101": 2.51, "As97–As113": 2.49, "As97–As117": 2.52}, "broken_bonds_angstrom": {"In89–As97": 3.83, "Ga94–As97": 4.09, "As97–In106": 3.6}}, {"eV_higher": 0.66, "net_spin_moment_mu_B": 0, "new_bonds_angstrom": {"As97–As117": 2.52, "As101–As117": 2.49, "In108–In123": 2.94, "As113–As117": 2.54, "In123–Al126": 2.8}, "broken_bonds_angstrom": {"In108–As117": 3.71, "As115–In123": 3.36, "As117–In123": 3.49, "As117–Al126": 4.23}}, {"eV_higher": 0.78, "net_spin_moment_mu_B": 0, "new_bonds_angstrom": {"In89–In106": 3.13, "As97–As113": 2.51, "As97–As117": 2.51}, "broken_bonds_angstrom": {"In89–As97": 3.44, "Ga94–As97": 4.45}}]}}, {"charge": "−2", "formation_energy_eV": {"HSE06": 4.8, "HISS": 5.59, "r²SCAN": 4.2}, "in_HSE06": {"net_spin_moment_mu_B": 1, "atoms": [{"atom": "As113", "bonds_angstrom": {"Al125": 2.443, "In121": 2.589, "In105": 2.592}, "bond_angles_degrees": [97.9, 100.7, 103.0], "iao_charge": -0.31, "iao_charge_in_the_clean_stack": -0.29}, {"atom": "As117", "bonds_angstrom": {"Al126": 2.442, "In108": 2.596, "In123": 2.605}, "bond_angles_degrees": [96.7, 102.0, 102.9], "iao_charge": -0.32, "iao_charge_in_the_clean_stack": -0.29}, {"atom": "As101", "bonds_angstrom": {"Ga93": 2.434, "In91": 2.591, "In107": 2.615}, "bond_angles_degrees": [97.8, 103.1, 105.0], "iao_charge": -0.23, "iao_charge_in_the_clean_stack": -0.23}, {"atom": "As97", "bonds_angstrom": {"Ga94": 2.459, "In89": 2.612, "In106": 2.628}, "bond_angles_degrees": [106.5, 112.9, 112.9], "iao_charge": -0.09, "iao_charge_in_the_clean_stack": -0.23}], "distances_across_the_defect_angstrom": {"As113–As117": 3.54, "As113–As101": 3.59, "As117–As97": 3.79, "As117–As101": 3.83, "As101–As97": 3.88, "As113–As97": 4.07}, "largest_move_of_a_host_atom_angstrom": {"within 5 Å": 0.28, "beyond": 0.06}, "hirshfeld_spins": {"As97": 0.53}, "hyperfine_couplings_MHz": [{"atom": "As97", "isotope": "As-75", "isotropic": 298.2, "principal_values": [116.3, 118.4, 660.1]}, {"atom": "As101", "isotope": "As-75", "isotropic": 133.0, "principal_values": [110.2, 111.4, 177.4]}, {"atom": "In106", "isotope": "In-115", "isotropic": -101.4, "principal_values": [-113.9, -109.5, -80.8]}, {"atom": "As117", "isotope": "As-75", "isotropic": 86.0, "principal_values": [79.0, 79.5, 99.4]}], "localised_orbitals": [{"eV": -0.02, "spin": "down", "filling": 1.0, "share_on_the_near_atoms": 0.49, "largest_shares": {"As113": 0.15, "As117": 0.14, "In105": 0.04, "In108": 0.04}}, {"eV": -0.01, "spin": "up", "filling": 1.0, "share_on_the_near_atoms": 0.35, "largest_shares": {"As113": 0.09, "As97": 0.05, "As117": 0.04, "As101": 0.03}}, {"eV": 0.09, "spin": "up", "filling": 1.0, "share_on_the_near_atoms": 0.49, "largest_shares": {"As101": 0.19, "As113": 0.1, "As83": 0.04, "As100": 0.04}}, {"eV": 0.12, "spin": "down", "filling": 1.0, "share_on_the_near_atoms": 0.5, "largest_shares": {"As101": 0.17, "As113": 0.1, "As117": 0.04, "As83": 0.04}}, {"eV": 0.86, "spin": "down", "filling": 0.0, "share_on_the_near_atoms": 0.69, "largest_shares": {"As97": 0.44}}], "included_correction_for_periodic_images_eV": 0.14, "near_atoms_angstrom": {"As117": [1.13, 1.36, 1.34], "As113": [-1.18, -1.33, 1.36], "As101": [1.17, -1.37, -1.36], "As97": [-1.37, 1.57, -1.5], "In123": [2.83, 0.09, 2.85], "In91": [2.9, -0.1, -2.81], "In107": [2.85, -2.87, -0.03], "In108": [2.87, 2.88, 0.15], "In105": [-2.86, -2.89, 0.16], "In121": [-2.87, -0.1, 2.9], "In89": [-2.92, -0.04, -2.86], "Al125": [-0.1, -2.9, 2.88], "Al126": [0.08, 2.92, 2.9], "Ga93": [0.1, -2.94, -2.88], "In106": [-2.94, 2.95, 0.09], "Ga94": [0.03, 2.99, -2.93], "As81": [-1.34, -1.49, -4.37]}}, "change of HSE06's formation energy in a cell of twice the area, eV": 0.09}, {"charge": "−3", "formation_energy_eV": {"HSE06": 5.36, "HISS": 6.37, "r²SCAN": 4.59}, "in_HSE06": {"net_spin_moment_mu_B": 0, "atoms": [{"atom": "As113", "bonds_angstrom": {"Al125": 2.437, "In121": 2.587, "In105": 2.597}, "bond_angles_degrees": [97.6, 101.6, 104.3], "iao_charge": -0.3, "iao_charge_in_the_clean_stack": -0.29}, {"atom": "As117", "bonds_angstrom": {"Al126": 2.437, "In123": 2.587, "In108": 2.597}, "bond_angles_degrees": [97.6, 101.6, 104.3], "iao_charge": -0.3, "iao_charge_in_the_clean_stack": -0.29}, {"atom": "As101", "bonds_angstrom": {"Ga93": 2.429, "In91": 2.589, "In107": 2.59}, "bond_angles_degrees": [98.3, 103.8, 104.1], "iao_charge": -0.23, "iao_charge_in_the_clean_stack": -0.23}, {"atom": "As97", "bonds_angstrom": {"Ga94": 2.429, "In89": 2.589, "In106": 2.59}, "bond_angles_degrees": [98.3, 103.8, 104.1], "iao_charge": -0.23, "iao_charge_in_the_clean_stack": -0.23}], "distances_across_the_defect_angstrom": {"As113–As117": 3.55, "As113–As101": 3.57, "As117–As97": 3.57, "As101–As97": 3.68, "As113–As97": 3.84, "As117–As101": 3.84}, "largest_move_of_a_host_atom_angstrom": {"within 5 Å": 0.25, "beyond": 0.07}, "localised_orbitals": [{"eV": 0.18, "spin": "both", "filling": 1.0, "share_on_the_near_atoms": 0.53, "largest_shares": {"As113": 0.16, "As117": 0.15, "In105": 0.04, "In108": 0.04}}, {"eV": 0.29, "spin": "both", "filling": 1.0, "share_on_the_near_atoms": 0.49, "largest_shares": {"As117": 0.09, "As97": 0.08, "As101": 0.08, "As113": 0.08}}, {"eV": 0.47, "spin": "both", "filling": 1.0, "share_on_the_near_atoms": 0.59, "largest_shares": {"As97": 0.18, "As101": 0.18, "As100": 0.05, "As104": 0.05}}], "included_correction_for_periodic_images_eV": 0.3, "near_atoms_angstrom": {"As113": [-1.17, -1.34, 1.37], "As117": [1.17, 1.34, 1.37], "As101": [1.19, -1.4, -1.32], "As97": [-1.19, 1.4, -1.32], "In91": [2.87, -0.1, -2.79], "In89": [-2.87, 0.1, -2.79], "In123": [2.87, 0.09, 2.86], "In121": [-2.87, -0.09, 2.86], "In108": [2.86, 2.88, 0.13], "In105": [-2.86, -2.88, 0.13], "In107": [2.88, -2.9, -0.05], "In106": [-2.89, 2.9, -0.05], "Al125": [-0.08, -2.92, 2.88], "Al126": [0.08, 2.92, 2.88], "Ga93": [0.11, -2.93, -2.86], "Ga94": [-0.11, 2.93, -2.86], "As81": [-1.35, -1.46, -4.33]}}, "change of HSE06's formation energy in a cell of twice the area, eV": 0.0}], "charges_tried_and_not_held": {"r²SCAN": {"+2": "a hole lay in the stack's own filled states, wholly or in part"}}, "agreement_of_the_functionals": {"formation_energies_of_one_sign": "7 of 7"}, "run_times": ["r²SCAN relaxation in our DFT code (192 atoms): 98 s on 16 vCPUs (AMD EPYC).", "search of the defect's forms with the learned potential PET-MAD, 2 runs (191 atoms): 129 to 159 s each on 16 vCPUs (Intel Xeon).", "r²SCAN single point with a search for lower states in our DFT code (192 atoms): 137 s on 32 vCPUs (AMD EPYC).", "r²SCAN rough single points on the proposed forms in our DFT code, 8 runs (191 atoms): 288 to 393 s each on 16 vCPUs (AMD EPYC 9755, Intel Xeon 6975P-C).", "r²SCAN relaxation in our DFT code, 69 runs (191 to 192 atoms): 13 to 45 s each on one H100.", "relaxations with a learned potential, and not DFT, 11 runs (191 atoms): 4 to 11 s each on one shared H100.", "r²SCAN single point with a search for lower states in our DFT code, 6 runs (191 atoms): 16 to 37 s each on one H100.", "HSE06 relaxation in our DFT code (192 atoms): 211 s on 32 vCPUs (AMD EPYC).", "HSE06 single point with a search for lower states in our DFT code (192 atoms): 59 s on one H200.", "HSE06 relaxation in our DFT code, 18 runs (191 to 384 atoms): 21 to 170 s each on one H100.", "HSE06 single point with a search for lower states in our DFT code, 15 runs (191 atoms): 64 to 149 s each on one H100.", "HISS single point with a search for lower states in our DFT code, 8 runs (191 to 192 atoms): 76 to 133 s each on one H100.", "TASK single point with a search for lower states in our DFT code, 7 runs (191 atoms): 20 to 28 s each on one H100.", "TASK single point with a search for lower states in our DFT code (192 atoms): 144 s on 32 vCPUs (AMD EPYC)."]}